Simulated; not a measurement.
{"property": "core-level binding energies and their shifts (XPS)", "surface": "bare C54-TiSi₂(001)", "species": "SiH3(NiPr2) ((diisopropylamino)silane), adsorbed whole. Its Si is bonded to 1 Ti of the surface; 3 of its H are each bonded to 1 Ti of the surface; 1 of its C is bonded to 1 Ti of the surface. Within the slab 2 Si–Si and 2 Si–Ti bonds opened and 1 Si–Ti and 1 Si–Si bonds formed.", "structure_from": "r²SCAN+rVV10 in our DFT code relaxed it, after a search with a learned potential. It's the lowest structure found in which the adsorbate stays whole, and its reactions, which may lead lower, weren't searched for. In that functional it lies at -1.54 eV from the clean slab and the free adsorbate.", "series": ["Core levels after adsorption of the monoaminosilanes on bare C54-TiSi₂(001), changing the amino group", "Core levels after adsorption of SiH3(NiPr2) on bare silicides and aluminides, changing the compound"], "slab": "The slab was cut from the bulk crystal, with 4 atomic layers. The lowest 2 are held at the bulk's places. Here its cell has 32 Ti, 65 Si, 17 H, 6 C and N in all, on 1.57 nm², which makes 0.64 of the added species per nm². This four-layer slab takes a slight (2×1) distortion, which is calculated and not a measured one. The clean face is metastable, as a rearranged form of a slab of 96 atoms lies about 1.1 eV lower in r²SCAN+rVV10.", "definition": "A binding energy is the energy that takes one electron out of that atom's core shell, with the other electrons relaxed and the nuclei held, as in the main line of an X-ray photoelectron spectrum (XPS). It counts from the Fermi level. For a shift from a gas, the clean face's work function is added. A shift is this line less the other, so that a positive one is a higher binding energy. Its initial-state part is the change in the depth of the shell's Kohn–Sham level without a hole, and its final-state part is the rest, which is negative where the hole is better screened. Satellites, multiplets and vibrations are left out.", "method": "Plane-wave PAW DFT in VASP 6.6.1, in r²SCAN, RPBE and PBEsol, all on that one structure, with a cutoff of 450 eV, real-space projectors, Gaussian smearing of 0.15 eV, a Γ-centred 3×3 mesh, and the Coulomb kernel cut off across the vacuum. The PAW files are Ti_sv, Si_GW, H, C and N_GW. Each energy is the difference of two self-consistent total energies, with and without the hole (ΔSCF). The hole is spherical and has no spin, and the rest of the core is frozen. The runs have no spin. The electron goes to the Fermi level. Our own classical correction, for a charge and its mirror image with the calculated dipole, takes out the repulsion of the hole's periodic images. Charges are Bader's, from critic2, and count the hole's own. They're only a rough guide to a shift, since a hole makes its atom's basin swell, and the border between two atoms of one element moves easily. So a species' gain of Bader electrons overstates what the hole draws from the slab, most of all where its atom is bonded to the surface. A bond here is a distance within about 0.4 Å of the sum of two covalent radii.", "scale": "The calculation gives only differences, so each functional is made to match one measured line of each element, which no shift depends on: Si 2p3/2 at 107.1 eV in SiH4 gas (our estimate from the 107.3 eV that Ozaki et al., 2016 give for Si 2p, which we take for the doublet's centre); C 1s at 290.84 eV in CH4 gas (as given by Wang and Chong, 2025); N 1s at 405.52 eV in NH3 gas (as given by Jana and Herbert, 2023); Ti 2p3/2 at 453.8 eV from the Fermi level in titanium (as given by the X-Ray Data Booklet).", "known_errors": "Our lab check was on faces of metals, clean and with atoms or small molecules. r²SCAN missed 19 measured shifts of the substrate's own top atoms by 0.07 eV on average, or 20% of their mean size (RPBE by 0.06 eV and PBEsol by 0.06 eV), and by 0.1 at most, and had the right sign in 15 of the 15 of 0.2 eV or more. It missed 34 binding energies by 0.20 eV on average, or 0.05% (RPBE by 0.26 eV and PBEsol by 0.27 eV), and by 0.7 at most. In a change of those from one species or surface to another it missed by 0.29 eV, or 23% of the changes' mean size. That met our own marks. It had no case like this one, with such a species on this sort of substrate, so these values' errors may be larger. The scale of Ti is set in a metallic crystal, and carries over to other materials less well. On such scales r²SCAN's binding energies of gases were off from measurements by -0.1 to +0.1 eV for Sn, -1.2 to -0.3 eV for Ti, -1.1 to -0.3 eV for Cr, +0.3 to +0.4 eV for Fe and +0.2 to +0.9 eV for Co (at most 0.3%), and no other element was tested. A distance between such a line and another element's has that error too, and shifts between like compounds should be surer. On the molecules by which we chose the PAW files, r²SCAN's shifts differed on average from those of all-electron PySCF, whose whole core relaxes, by 0.18 eV for Si (7%; 6 molecules; 0.11 eV in the final-state part alone), 0.05 eV for C (1%; 10 molecules; 0.03 eV in the final-state part alone), 0.04 eV for N (1%; 8 molecules; 0.02 eV in the final-state part alone) and 0.09 eV for Ti (3%; 3 molecules; 0.10 eV in the final-state part alone). In tests on Al, Cu or Ru, a line moved by 0.02 eV on average and 0.07 at most with the holes twice as far apart, at the same coverage (6 holes, in PBEsol); by 0.01 eV on average and 0.02 at most with a finer k-mesh (6 holes, in PBEsol); by 0.04 eV on average and 0.14 at most with a cutoff of 600 eV and exact projectors (6 holes, in r²SCAN). At the top of a tall species the holes' distance moved one by 0.11 eV. No thicker slab of a metal was tested. No shift of a surface species from a free molecule was checked against measurements, and such a one also has the error of the face's vacuum level. The lines are for this coverage, and include the field of the species in the other cells. In three PBEsol tests outside metals, a quarter of the coverage moved a line by 0.14 to 0.37 eV, or 14 to 27% of the species' change to the vacuum level. A line also depends on its structure: bonds 0.02 Å shorter moved one molecule's Hf 4f by 0.22 eV.", "substrate": {"about": "Its own lines are of a hole in a supercell of 108 atoms of the bulk crystal, at the slab's calculated lattice. The scales' crystals have lattices of their own, so even a pure metal's line can differ a little from the one that sets its scale.", "binding_energy_eV": {"Ti 2p3/2": {"r²SCAN": 453.35, "RPBE": 453.39, "PBEsol": 453.36}, "Si 2p3/2": {"r²SCAN": 98.97, "RPBE": 99.08, "PBEsol": 99.16}}, "clean_face's_work_function_eV": {"r²SCAN": 3.76, "RPBE": 3.66, "PBEsol": 3.84}, "work_function_with_the_species_in_r²SCAN_eV": 3.71}, "lines": [{"line": "Si 2p3/2", "atom": "Si1", "which_is": "Si in SiH3(NiPr2), bonded to 3 H and N, and to Ti of the surface", "atoms_like_it_with_itself": 1, "bond_lengths_ang": {"H": [1.5, 1.69, 1.7], "N": [1.74], "surface Ti": [2.62]}, "height_over_the_clean_face's_outermost_heavy_atom_ang": 2.1, "binding_energy_eV": {"r²SCAN": 100.28, "RPBE": 100.28, "PBEsol": 100.28}, "shifts": [{"from": "the substrate's own line", "eV": {"r²SCAN": 1.3, "RPBE": 1.2, "PBEsol": 1.12}, "initial-state_part_in_r²SCAN_eV": 0.62, "final-state_part_in_r²SCAN_eV": 0.68}, {"from": "free SiH3(NiPr2)'s Si bonded to 3 H and N", "eV": {"r²SCAN": -2.38, "RPBE": -2.41, "PBEsol": -2.26}, "initial-state_part_in_r²SCAN_eV": 0.59, "final-state_part_in_r²SCAN_eV": -2.97}], "in_r²SCAN": {"bader_charge_without_and_with_the_hole_e": [2.06, 1.25], "species'_gain_of_bader_electrons_with_the_hole": 0.92, "correction_for_the_hole's_images_already_included_eV": -0.01}}, {"line": "C 1s", "atom": "C2", "which_is": "C in SiH3(NiPr2), bonded to 3 H and C, and to Ti of the surface", "atoms_like_it_with_itself": 1, "bond_lengths_ang": {"H": [1.09, 1.1, 1.11], "C": [1.54], "surface Ti": [2.67]}, "height_over_the_clean_face's_outermost_heavy_atom_ang": 2.6, "binding_energy_eV": {"r²SCAN": 285.07, "RPBE": 285.04, "PBEsol": 285.02}, "shifts": [{"from": "free SiH3(NiPr2)'s C bonded to 3 H and C", "eV": {"r²SCAN": -1.47, "RPBE": -1.56, "PBEsol": -1.47}, "initial-state_part_in_r²SCAN_eV": 0.95, "final-state_part_in_r²SCAN_eV": -2.42}], "in_r²SCAN": {"bader_charge_without_and_with_the_hole_e": [-0.07, -1.14], "species'_gain_of_bader_electrons_with_the_hole": 0.44, "correction_for_the_hole's_images_already_included_eV": -0.03}}, {"line": "N 1s", "atom": "N3", "which_is": "N in SiH3(NiPr2), bonded to 2 C and Si", "atoms_like_it_with_itself": 1, "bond_lengths_ang": {"C": [1.46, 1.48], "Si": [1.74]}, "height_over_the_clean_face's_outermost_heavy_atom_ang": 3.2, "binding_energy_eV": {"r²SCAN": 397.99, "RPBE": 398.01, "PBEsol": 398.15}, "shifts": [{"from": "free SiH3(NiPr2)'s N bonded to 2 C and Si", "eV": {"r²SCAN": -1.88, "RPBE": -1.92, "PBEsol": -1.82}, "initial-state_part_in_r²SCAN_eV": 0.17, "final-state_part_in_r²SCAN_eV": -2.05}], "in_r²SCAN": {"bader_charge_without_and_with_the_hole_e": [-1.52, -1.33], "species'_gain_of_bader_electrons_with_the_hole": 0.53, "correction_for_the_hole's_images_already_included_eV": -0.08}}, {"line": "C 1s", "atom": "C4", "which_is": "C in SiH3(NiPr2), bonded to H, N and 2 C", "atoms_like_it_with_itself": 2, "bond_lengths_ang": {"H": [1.1], "N": [1.48], "C": [1.53, 1.53]}, "height_over_the_clean_face's_outermost_heavy_atom_ang": 4.4, "doubt": "With a hole in every cell the work function is under 2 eV, so the species probably draws too many electrons. In one such test, putting the holes twice as far apart cut those by 30%, and the line by 0.11 eV. The hole draws much of an electron from the slab, although it lies over 4 Å above the surface. That state may be weak in a spectrum, whose main line would then lie higher.", "binding_energy_eV": {"r²SCAN": 286.15, "RPBE": 286.14, "PBEsol": 286.18}, "shifts": [{"from": "free SiH3(NiPr2)'s C bonded to H, N and 2 C", "eV": {"r²SCAN": -1.45, "RPBE": -1.48, "PBEsol": -1.41}, "initial-state_part_in_r²SCAN_eV": 0.01, "final-state_part_in_r²SCAN_eV": -1.46}], "in_r²SCAN": {"bader_charge_without_and_with_the_hole_e": [0.43, -0.7], "species'_gain_of_bader_electrons_with_the_hole": 0.45, "range_of_the_like_atoms'_initial-state_shifts_from_this_one_eV": [0.0, 0.22], "correction_for_the_hole's_images_already_included_eV": -0.19}}, {"line": "C 1s", "atom": "C5", "which_is": "C in SiH3(NiPr2), bonded to 3 H and C", "atoms_like_it_with_itself": 3, "bond_lengths_ang": {"H": [1.09, 1.09, 1.09], "C": [1.53]}, "height_over_the_clean_face's_outermost_heavy_atom_ang": 4.2, "doubt": "With a hole in every cell the work function is under 2 eV, so the species probably draws too many electrons. In one such test, putting the holes twice as far apart cut those by 30%, and the line by 0.11 eV. The hole draws much of an electron from the slab, although it lies over 4 Å above the surface. That state may be weak in a spectrum, whose main line would then lie higher.", "binding_energy_eV": {"r²SCAN": 285.04, "RPBE": 285.08, "PBEsol": 285.01}, "shifts": [{"from": "free SiH3(NiPr2)'s C bonded to 3 H and C", "eV": {"r²SCAN": -1.5, "RPBE": -1.52, "PBEsol": -1.48}, "initial-state_part_in_r²SCAN_eV": -0.02, "final-state_part_in_r²SCAN_eV": -1.48}], "in_r²SCAN": {"bader_charge_without_and_with_the_hole_e": [-0.05, -1.11], "species'_gain_of_bader_electrons_with_the_hole": 0.43, "range_of_the_like_atoms'_initial-state_shifts_from_this_one_eV": [-0.08, 0.24], "correction_for_the_hole's_images_already_included_eV": -0.17}}, {"line": "Ti 2p3/2", "atom": "Ti6", "which_is": "surface Ti bonded to H and 8 Si, and to Si of the species", "atoms_like_it_with_itself": 1, "bond_lengths_ang": {"H": [1.84], "Si": "2.60 to 2.85", "species Si": [2.62]}, "height_over_the_clean_face's_outermost_heavy_atom_ang": 0.1, "binding_energy_eV": {"r²SCAN": 453.86, "RPBE": 453.85, "PBEsol": 453.8}, "shifts": [{"from": "the substrate's own line", "eV": {"r²SCAN": 0.51, "RPBE": 0.46, "PBEsol": 0.44}, "initial-state_part_in_r²SCAN_eV": 0.75, "final-state_part_in_r²SCAN_eV": -0.24}], "in_r²SCAN": {"bader_charge_without_and_with_the_hole_e": [1.3, 0.9], "correction_for_the_hole's_images_already_included_eV": 0.0}}, {"line": "Ti 2p3/2", "atom": "Ti7", "which_is": "surface Ti bonded to H and 8 Si", "atoms_like_it_with_itself": 1, "bond_lengths_ang": {"H": [1.91], "Si": "2.57 to 2.78"}, "height_over_the_clean_face's_outermost_heavy_atom_ang": 0.0, "binding_energy_eV": {"r²SCAN": 453.81, "RPBE": 453.81, "PBEsol": 453.76}, "shifts": [{"from": "the substrate's own line", "eV": {"r²SCAN": 0.46, "RPBE": 0.42, "PBEsol": 0.4}, "initial-state_part_in_r²SCAN_eV": 0.69, "final-state_part_in_r²SCAN_eV": -0.23}], "in_r²SCAN": {"bader_charge_without_and_with_the_hole_e": [1.27, 0.87], "correction_for_the_hole's_images_already_included_eV": 0.0}}, {"line": "Ti 2p3/2", "atom": "Ti8", "which_is": "surface Ti bonded to H and 7 Si, and to C of the species", "atoms_like_it_with_itself": 1, "bond_lengths_ang": {"H": [2.2], "Si": "2.56 to 2.87", "species C": [2.67]}, "height_over_the_clean_face's_outermost_heavy_atom_ang": 0.0, "binding_energy_eV": {"r²SCAN": 453.9, "RPBE": 453.89, "PBEsol": 453.86}, "shifts": [{"from": "the substrate's own line", "eV": {"r²SCAN": 0.55, "RPBE": 0.5, "PBEsol": 0.5}, "initial-state_part_in_r²SCAN_eV": 0.95, "final-state_part_in_r²SCAN_eV": -0.4}], "in_r²SCAN": {"bader_charge_without_and_with_the_hole_e": [1.25, 0.85], "correction_for_the_hole's_images_already_included_eV": 0.0}}], "agreement_of_the_functionals": {"shifts_whose_sign_they_agree_on": 9, "shifts_whose_sign_they_disagree_on": 0, "their_mean_span": "0.09 eV, or 7% of the shifts' mean size"}, "clean_face's_top_atoms'_binding_energies_in_r²SCAN_eV": ["Si bonded to 2 Si and 4 Ti, 0.1 Å deep: 99.04", "Ti bonded to 8 Si, 0.1 Å deep: 453.74", "Ti bonded to 10 Si, 2.2 Å deep: 453.35", "Ti bonded to 10 Si, 2.1 Å deep: 453.68", "Si bonded to 2 Si and 5 Ti, 2.2 Å deep: 99.11"], "structure": {"about": "In Å, with z along the outward normal. The atoms with lines are numbered, and the rest of the species and the slab's nearest atoms follow.", "cell_ang": [[12.547, 0.0, 0.0], [-1.763, 12.492, 0.0], [0.0, 0.0, 23.0]], "atoms": ["Si1 0.00 0.00 0.00", "C2 1.10 -3.57 0.56", "N3 0.46 -1.24 1.14", "C4 -0.31 -1.53 2.37", "C5 -1.80 -1.72 2.11", "Ti6 1.61 0.72 -1.93", "Ti7 -2.52 -0.86 -2.08", "Ti8 0.85 -4.08 -2.06", "H -0.64 1.07 0.83", "H -1.52 -0.60 -0.47", "H 1.56 0.65 -0.10", "C 1.57 -2.14 0.86", "C 2.65 -2.13 1.94", "C -0.06 -0.47 3.44", "H 0.17 -3.54 -0.04", "H 1.90 -4.16 0.08", "H 0.83 -4.13 1.45", "H 2.04 -1.76 -0.05", "H 2.26 -2.49 2.90", "H 3.04 -1.13 2.08", "H 3.47 -2.79 1.65", "H 0.07 -2.48 2.75", "H -0.44 0.50 3.11", "H 1.00 -0.36 3.64", "H -0.57 -0.74 4.37", "H -1.98 -2.47 1.34", "H -2.30 -2.03 3.03", "H -2.27 -0.78 1.79", "Si 1.40 -5.32 -4.23", "Si -2.16 -2.18 -4.25", "Si -3.44 1.56 -2.15", "Si 0.49 -2.73 -4.25", "Si -0.89 1.36 -2.16", "Si -3.13 0.43 -4.26", "Si 0.18 -1.50 -2.23", "Si 3.56 -0.96 -2.46", "Si -4.30 -2.79 -2.11", "Si -0.85 -6.08 -2.11", "Si 1.32 2.06 -4.19", "Si -1.79 -3.43 -2.16", "Si 2.14 -0.48 -4.28", "Si -5.24 -0.43 -2.03", "Si 1.77 -6.68 -2.12", "Si 3.30 2.93 -2.11", "Si 4.36 0.99 -1.38", "Si 0.79 3.44 -2.04", "Si 3.66 -4.62 -2.17", "Ti -0.43 -0.07 -4.24", "Ti -1.31 -4.77 -4.27", "Ti 3.16 -3.19 -4.20", "Ti -4.90 -1.65 -4.29", "Ti 4.07 1.45 -4.14"]}, "run_times": ["the ground state of a slab in VASP, in PBEsol and then RPBE and then r²SCAN (121 atoms): 3,323 s on 16 vCPUs (AMD EPYC).", "a core hole of a slab in VASP, in PBEsol and then RPBE and then r²SCAN, 8 runs (121 atoms): 3,419 to 6,299 s each on 16 vCPUs (AMD EPYC, Intel Xeon)."]}